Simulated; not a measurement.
{"property": "binding energies and charge levels of a defect pair", "host": "rock-salt MgO", "formula": "MgO", "space_group": "Fm-3m", "defect": "an interstitial H next to an interstitial H", "symbol": "H_i–H_i", "method": "The defects' values and the gaps are calculated by DFT, and not measured. The main ones are the hybrid HSE06's, with PBE0's and r²SCAN's beside them where those were obtained. The program is the DFT code, a plane-wave PAW code, at 420 eV, with one mean-value k-point in each supercell. In every functional the cell is held at r²SCAN's lattice, and the host's sites and the distances between them are r²SCAN's. At each charge r²SCAN relaxed many starts in the small cell (sites, bonds made or broken, spins and random moves), and the best of those in the main cell. HSE06 then relaxed the best few at the charges that might be stable, with further starts where a carrier might settle on one atom. PBE0, whose gap is wider, relaxed HSE06's lowest states again. Charged cells have Kumagai and Oba's correction (Phys. Rev. B 89, 195205), by our own code, with the static permittivity. Band edges are the perfect crystal's in the same functional, a hybrid's from a coarse mesh plus r²SCAN's change to a fine one, and they aren't shifted to the measured gap. As a check of the size, r²SCAN's lowest structures were relaxed again in the large cell. There is no spin–orbit coupling, dispersion term or vibrational energy. Each run's spin is collinear and fixed. Open shells with no net spin were tried only on dangling bonds in a covalent crystal, or where some moments had turned over by themselves. Holes on separate anions were mostly tried only with parallel spins, so their net spin is undecided.", "known_error": "Against 60 measured levels of pairs, most of them in Si and none a deep one in an oxide, this method's HSE06 missed by 0.09 eV on average and by at most 0.42, so close levels or spins may be in the wrong order, and 14 of the 60 came out metastable or at or beyond a band's edge. Against 18 measured binding energies HSE06 missed by 0.21 eV on average and by at most 0.74, nearly always binding too strongly. Other functionals' values weren't checked against measurements. Levels in wide-gap oxides and nitrides are probably less sure, since they move with the share of exact exchange. The large cell moved about 95% of r²SCAN's levels and bindings by 0.09 eV or less, though it tends to move a layered host's further. Searching 61 defects again, with three times the random moves, found a lower state in HSE06 for 5 of them, by 0.2 to 0.5 eV, and at 7 of 183 stable charges.", "definitions": "The two parts are nearest neighbours of their kinds of site, and an interstitial lies beside its partner or on an atom beside it. A binding energy is the separate parts' energy less the pair's, so it's positive where they attract. At a fixed charge the parts share it in the cheapest way that their counted states allow, which may leave a hole (h⁺) or an electron (e⁻) to the crystal. At a given Fermi level each has its own stable charge, and electrons come and go at that level. A neutral defect is the lowest of its neutral state and its charged ones with their carriers given to the crystal, at the band's edge or self-trapped. Each charge has the lowest sites, shape and spin that were found for it, so a level may join states on unlike sites. Levels are thermodynamic. Stable charges, structures and unlabelled values are HSE06's. A level at or just beyond an edge is of a localised state, and may lie inside the real gap, above all where HSE06's is too narrow. Another functional's values are for the same charges, from its own valence band, and may lie outside its own gap. They're left out where no such state was obtained in it, or its lowest isn't counted. A state isn't counted if a carrier has over 30% of its weight spread on the far half of the atoms, so shallow, hydrogen-like levels are missing, and such a donor or acceptor shows as charged across the gap. Nor is one in which the host breaks down at an extreme charge, by joining its anions with more holes than the parts bring or by further atoms leaving their sites, though most that have a milder charge's shape do count, as do most pairs with v_O at +2. Such states weren't searched in full. A state's energy is its cell's less the perfect cell's, with its electrons exchanged at the valence band's top and no reservoir for its atoms. Its nearest atoms are in Å from its middle. An atom's moment is the spin in its share of the cell, which can be a neighbour's dangling bond's. A small v is a vacancy.", "notes_with_values_in_HSE06_unless_they_name_another_method": [], "band_gap_eV": {"HSE06": 6.54, "PBE0": 7.28, "r2SCAN": 5.68}, "binding_energies": {"at_fixed_charge": [{"reaction": "H_i(+1) + H_i(+1) → H_i–H_i(+2)", "binding_eV": {"HSE06": -0.34, "PBE0": -0.34, "r2SCAN": -0.35, "r2SCAN_in_the_large_cell": -0.31}}, {"reaction": "H_i(-1) + H_i(+1) → H_i–H_i(0)", "binding_eV": {"HSE06": 2.39, "PBE0": 2.39, "r2SCAN": 2.49, "r2SCAN_in_the_large_cell": 2.48}}, {"reaction": "H_i(-1) + H_i(-1) → H_i–H_i(-2)", "binding_eV": {"HSE06": -0.04, "PBE0": -0.03, "r2SCAN": -0.04, "r2SCAN_in_the_large_cell": -0.02}}], "by_fermi_level_in_HSE06": [{"fermi_level": "the valence band's top", "reaction": "H_i(+1) + H_i(+1) → H_i–H_i(+2)", "binding_eV": {"HSE06": -0.34}}, {"fermi_level": "mid-gap", "reaction": "H_i(+1) + H_i(+1) → H_i–H_i(+2)", "binding_eV": {"HSE06": -0.34}}, {"fermi_level": "the conduction band's bottom", "reaction": "H_i(-1) + H_i(-1) → H_i–H_i(-2)", "binding_eV": {"HSE06": -0.04}}], "between_neutral_defects_in_HSE06": {"binding_eV": {"HSE06": 3.74}, "with_their_carriers_in_the_crystal": []}}, "stable_charges_in_HSE06": [2, 0, -2], "charge_transition_levels": [{"transition": "(+2/0)", "above_valence_band_eV": {"HSE06": 3.48, "PBE0": 3.86, "r2SCAN": 2.61, "r2SCAN_in_the_large_cell": 2.63}, "below_conduction_band_in_HSE06_eV": 3.06}, {"transition": "(0/-2)", "above_valence_band_eV": {"HSE06": 6.06, "PBE0": 6.44, "r2SCAN": 5.29, "r2SCAN_in_the_large_cell": 5.28}, "below_conduction_band_in_HSE06_eV": 0.48}], "levels_of_metastable_charges_between": [{"transition": "(+2/+1)", "above_valence_band_eV": {"HSE06": 4.37, "r2SCAN": 3.41}, "below_conduction_band_in_HSE06_eV": 2.17}, {"transition": "(+1/0)", "above_valence_band_eV": {"HSE06": 2.59, "r2SCAN": 1.8}, "below_conduction_band_in_HSE06_eV": 3.95}, {"transition": "(-1/-2)", "above_valence_band_eV": {"HSE06": 4.75, "r2SCAN": 4.05}, "below_conduction_band_in_HSE06_eV": 1.79}], "parts_alone": {"H_i": {"stable_charges_in_HSE06": [1, -1], "charge_transition_levels": [{"transition": "(+1/-1)", "above_valence_band_eV": {"HSE06": 4.84, "PBE0": 5.23, "r2SCAN": 4.03, "r2SCAN_in_the_large_cell": 4.02}, "below_conduction_band_in_HSE06_eV": 1.7}], "levels_of_metastable_charges_between": [{"transition": "(+1/0)", "above_valence_band_eV": {"HSE06": 5.52, "r2SCAN": 4.54}, "below_conduction_band_in_HSE06_eV": 1.02}, {"transition": "(0/-1)", "above_valence_band_eV": {"HSE06": 4.17, "r2SCAN": 3.51}, "below_conduction_band_in_HSE06_eV": 2.37}]}}, "states": [{"method": "HSE06", "charge": 2, "stable_for_fermi_levels_eV": [0.0, 3.48], "net_spin_μB": 0, "structure": "One H lies between the sites, with 1 O at 0.97 Å. One H lies between the sites, with 1 O at 0.97 Å. Those two atoms are 4.58 Å apart.", "energy_eV": {"HSE06": -34.319}, "of_which_Kumagai_Oba_correction_eV": 0.774, "nearest_atoms": ["H -1.57 -0.54 1.57", "H 1.57 0.54 -1.57", "O -1.02 0.02 1.02", "O 1.02 -0.02 -1.02", "Mg -0.99 -2.29 0.99", "Mg 0.99 2.29 -0.99", "Mg 3.34 -0.06 -0.99", "Mg 1.00 -0.06 -3.34", "Mg -1.00 0.06 3.34", "Mg -3.34 0.06 1.00", "O -3.10 -2.05 1.04", "O 3.09 2.05 -1.04", "O -1.04 -2.05 3.10", "O 1.04 2.05 -3.10", "O 3.10 -0.01 -3.10", "O -3.10 0.01 3.10", "Mg 3.13 2.09 -3.14", "Mg -3.14 -2.09 3.14", "Mg 1.13 0.00 1.14", "Mg -1.13 0.00 -1.13", "Mg 1.07 -2.18 -1.07", "Mg -1.07 2.18 1.07"], "next_state_found": {"method": "HSE06", "higher_by_eV": {"HSE06": 0.03}, "net_spin_μB": 0, "structure": "One H lies between the sites, with 1 O at 0.97 Å. One H lies between the sites, with 1 O at 0.96 Å. Those two atoms are 2.91 Å apart."}}, {"method": "HSE06", "charge": 1, "stable_for_fermi_levels_eV": null, "net_spin_μB": 1, "structure": "One H lies between the sites, with 1 O at 1.11 Å and 1 H at 1.27 Å. One H lies between the sites, with 1 O at 1.11 Å and 1 H at 1.27 Å. Those two atoms are 1.27 Å apart. Its largest moments, in μB, are 0.22 on O, 0.22 on O, 0.21 on H and 0.21 on H.", "energy_eV": {"HSE06": -29.948}, "of_which_Kumagai_Oba_correction_eV": 0.217}, {"method": "HSE06", "charge": 0, "stable_for_fermi_levels_eV": [3.48, 6.06], "net_spin_μB": 0, "structure": "One H lies between the sites, with 1 H at 0.99 Å, 4 Mg at 1.83 to 2.19 Å and 4 O at 2.04 to 2.11 Å. One H lies between the sites, with 1 H at 0.99 Å and 1 O at 1.06 Å. Those two atoms are 0.99 Å apart.", "energy_eV": {"HSE06": -27.359}, "of_which_Kumagai_Oba_correction_eV": 0, "nearest_atoms": ["H -0.29 0.29 0.29", "H 0.29 -0.29 -0.29", "O 0.90 -0.89 -0.89", "Mg -1.69 -0.54 -0.55", "Mg 0.54 -0.54 1.70", "Mg 0.55 1.70 -0.54", "O -1.64 1.64 -0.59", "O 0.59 1.64 1.64", "O -1.64 -0.59 1.64", "Mg -1.55 1.55 1.55", "Mg 2.77 -0.58 -0.58", "Mg 0.59 -0.59 -2.77", "Mg 0.58 -2.77 -0.59"], "next_state_found": {"method": "HSE06", "higher_by_eV": {"HSE06": 0.03}, "net_spin_μB": 0, "structure": "One H lies between the sites, with 1 H at 0.79 Å and 1 O at 1.33 Å. One H lies between the sites, with 1 H at 0.79 Å, 4 Mg at 1.90 to 1.98 Å and 4 O at 1.98 to 2.12 Å. Those two atoms are 0.79 Å apart."}}, {"method": "HSE06", "charge": -1, "stable_for_fermi_levels_eV": null, "net_spin_μB": 1, "structure": "One H lies between the sites, with 1 H at 1.21 Å, 4 Mg at 1.76 to 2.04 Å and 2 O at 2.03 Å. One H lies between the sites, with 1 H at 1.21 Å, 4 Mg at 1.76 to 2.04 Å and 2 O at 2.03 Å. Those two atoms are 1.21 Å apart. Its largest moments, in μB, are 0.33 on H and 0.33 on H.", "energy_eV": {"HSE06": -19.997}, "of_which_Kumagai_Oba_correction_eV": 0.158}, {"method": "HSE06", "charge": -2, "stable_for_fermi_levels_eV": [6.06, 6.54], "net_spin_μB": 0, "structure": "One H lies between the sites, with 4 Mg at 1.76 to 1.78 Å, 1 H at 2.04 Å and 2 O at 2.10 Å. One H lies between the sites, with 4 Mg at 1.76 to 1.78 Å, 1 H at 2.04 Å and 2 O at 2.10 Å. Those two atoms are 2.04 Å apart.", "energy_eV": {"HSE06": -15.242}, "of_which_Kumagai_Oba_correction_eV": 0.682, "nearest_atoms": ["H 1.02 0.00 0.00", "H -1.02 0.00 0.00", "Mg 0.00 -1.01 1.02", "Mg 0.00 1.01 -1.02", "Mg -2.02 1.03 1.04", "Mg 2.02 -1.03 -1.04", "Mg -2.02 -1.04 -1.04", "Mg 2.02 1.04 1.04", "O -2.25 -1.21 1.21", "O 2.25 1.21 -1.21", "O -2.24 1.20 -1.21", "O 2.24 -1.20 1.21", "O 0.00 1.35 1.35", "O 0.00 -1.35 -1.35"], "next_state_found": {"method": "HSE06", "higher_by_eV": {"HSE06": 0.21}, "net_spin_μB": 0, "structure": "One H lies between the sites, with 4 Mg at 1.76 to 1.78 Å and 4 O at 2.09 to 2.10 Å. One H lies between the sites, with 4 Mg at 1.76 to 1.78 Å and 4 O at 2.09 to 2.10 Å. Those two atoms are 4.66 Å apart."}}], "search": {"charges_tried": [-4, -3, -2, -1, 0, 1, 2], "r2SCAN_relaxations_in_the_small_cell": 262, "r2SCAN_relaxations_in_the_main_cell": 35, "HSE06_relaxations": 14}, "host_crystal": {"lattice": "relaxed in r²SCAN", "primitive_cell_Å": ["2.1022 -2.1022 0.0000", "-2.1022 0.0000 -2.1022", "2.1022 2.1022 0.0000"], "atoms_Å": ["Mg 0.0000 0.0000 0.0000", "O 2.1022 0.0000 0.0000"], "static_permittivity_in_r2SCAN_xx_yy_zz": [9.8, 9.8, 9.8], "supercells": {"small": {"atoms": 78, "nearest_image_Å": 9.9}, "main": {"atoms": 160, "nearest_image_Å": 12.6, "matrix": [[1, 4, 5], [-1, -2, 3], [3, -2, -1]], "k_point": [0.23, -0.23, -0.25]}, "large": {"atoms": 350, "nearest_image_Å": 16}}}, "run_times": ["search of many r²SCAN relaxations, four at a time, in the small cell, 9 runs (79 to 80 atoms): 194 to 1,000 s each on 16 vCPUs (AMD EPYC).", "r²SCAN relaxation, in the main cell, 36 runs: 30 to 281 s each on 8 vCPUs (AMD EPYC, Intel Xeon).", "HSE06 band edges, in the primitive cell (2 atoms): 10 s on 32 vCPUs (AMD EPYC).", "r²SCAN band edges, in the primitive cell, 2 runs (2 atoms): 6 to 21 s each on 32 vCPUs (AMD EPYC).", "HSE06 relaxation, in the main cell, 15 runs: 5 to 15 s each on one H100.", "r²SCAN relaxation, in the large cell, 4 runs: 5 to 6 s each on one H100.", "PBE0 relaxation, in the main cell, 4 runs: 5 to 6 s each on one H100.", "PBE0 band edges, in the primitive cell (2 atoms): 7 s on 32 vCPUs (AMD EPYC)."]}